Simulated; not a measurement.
{"reaction": "Si(OH)(OMe)3 → Si(OMe)3 + OH", "what": "Loss of OH from hydroxytrimethoxysilane as a radical, in the gas", "ligands": {"OH": "hydroxo", "OMe": "methoxo"}, "about": "Each species is calculated as one uncharged molecule in vacuum, in its lowest form found, whatever its form in a real solid, liquid or vapour. Molecules are chosen to fill series, and some have never been made.", "series": ["Loss of OH from M(OH)(OMe)3 as a radical, in the gas", "Loss of X from Si(OMe)3X as a radical, in the gas", "Loss of OH from Si(OH)Z3 as a radical, in the gas"], "method": {"program": "The DFT code, in Gaussian basis sets, with all electrons and scalar relativity (X2C).", "structures": "Shapes, conformers and spins were searched with the learned potential OrbMol-v2. The lowest few of each spin were then relaxed in PBE0-D3(BJ), which also gave the harmonic vibrations. That used x2c-TZVPPall on C and H, and the energies' basis on other atoms.", "energies": "Single points on those structures, each with a search for lower electronic states, in x2c-TZVPPall (quadruple zeta from K on) with added diffuse functions, and with no counterpoise correction. Open shells are unrestricted, and so is a singlet where that lowers it. Each species has the spin that is lowest in ωB97M-V, which is the main method. ωB97M(2) is a double hybrid.", "CCSD(T)": "On restricted Hartree–Fock orbitals, in x2c-TZVPPall, plus MP2's change on going to x2c-QZVPPall with added diffuse functions. Hf to Hg instead have cc-pwCVTZ-PP and cc-pwCVQZ-PP, with core potentials. The valence is correlated, with any shells just under it, and the rest is frozen. It isn't extrapolated to a complete basis.", "thermal_terms": "An ideal gas at 1 bar, of rigid rotors with PBE0-D3(BJ)'s unscaled harmonic vibrations. The entropy of modes under about 100 cm⁻¹ is damped by Grimme's formula. Only one conformer counts, so entropies and free energies of floppy molecules are rough. All the methods share these terms, and the spin–orbit shift.", "charges_and_bond_orders": "Intrinsic charges and spin populations come from the DFT code's own form of intrinsic atomic orbitals, and bond orders are Wiberg–Mayer indices in similar orbitals.", "spin_orbit_coupling": "Only degenerate radicals' first-order lowering is counted, from their PBE0 orbitals, or for a free atom from the DFT code's built-in PBE atom."}, "check_against_measurements": "This reaction counts as unchecked, as the check had too few cases like it. On 36 measured main-group bond enthalpies (nearly all to H, halogens or alkyls, and none of them to Ga or In), ωB97M-V is off by a mean of 10 kJ/mol (3.1%), and passes the marks that were set beforehand.", "check_of_the_search": "Of 139 random reactions that were searched again, with 2.5 times the effort and other random starts, 0 of 263 species and 2 of 32 saddles came out over 4 kJ/mol lower. The largest fall in a barrier was 41 kJ/mol (13%). The reaction enthalpies moved by a mean of 0.1 kJ/mol (0.04%). That leaves out 1 whose repeat hadn't ended.", "products_less_reactants": {"enthalpy_at_298_K_kJ_per_mol": {"ωB97M-V": 579.5, "PBE0-D3(BJ)": 550.4, "r²SCAN-D4": 548.5, "ωB97M(2)": 576.1, "CCSD(T)": 577.2}, "agreement": "The 5 values agree on its sign. They span 31 kJ/mol, or 5% of ωB97M-V's.", "its_parts_kJ_per_mol": {"ωB97M-V electronic energy": 593.0, "spin–orbit shift": -0.8, "PBE0-D3(BJ) zero-point energy": -18.6, "heating to 298 K": 5.9}, "PBE0-D3(BJ)_entropy_at_298_K_J_per_mol_K": 159, "ωB97M-V_Gibbs_energy_at_1_bar_kJ_per_mol": {"298 K": 532, "500 K": 500, "700 K": 469}, "D3(BJ)_dispersion's_part_of_PBE0's_value_kJ_per_mol": 5.7}, "the_broken_bond_in_PBE0-D3(BJ)": {"ligand": "OH", "distances_Å": {"Si–O": 1.632}, "bond_order": 0.78, "relaxed_force_constant_N_per_m": 491, "ligand's_intrinsic_charge_e": -0.46, "ligand's_Bader_charge_e": -0.82, "electronic_energy_to_part_the_unrelaxed_fragments_kJ_per_mol": 568, "their_relaxation_afterwards_kJ_per_mol": {"the rest": -5, "the ligand": -1}}, "ceilings_on_the_rate": {"method": "A rough ceiling, as no path was searched: the equilibrium constant, times the rate at which the two products would rejoin if every collision of hard spheres 5 Å across did so, and at most kT/h. A barrier to rejoining, a change of spin or the need to line up makes the real rate lower, perhaps by powers of ten. It's the forward rate alone, in the high-pressure limit, so a small molecule at a reactor's pressure can be far slower, and a surface far faster. The rates aren't checked against measurements, and an error of 10 kJ/mol changes one 8-fold at 300 °C. The methods share their entropies, whose error can be tenfold too, and isn't in the spread.", "200 °C": {"log10_of_the_rate_per_s": {"ωB97M-V": -45.7, "PBE0-D3(BJ)": -42.5, "r²SCAN-D4": -42.3, "ωB97M(2)": -45.3, "CCSD(T)": -45.5}, "spread_across_methods_in_powers_of_ten": 3.4, "in_ωB97M-V": {"set_by": "the products' parting", "ΔH_kJ_per_mol": 580, "log10_of_the_prefactor_of_exp(−ΔH/RT)_per_s": 18.3}}, "300 °C": {"log10_of_the_rate_per_s": {"ωB97M-V": -34.6, "PBE0-D3(BJ)": -31.9, "r²SCAN-D4": -31.8, "ωB97M(2)": -34.3, "CCSD(T)": -34.4}, "spread_across_methods_in_powers_of_ten": 2.8, "in_ωB97M-V": {"set_by": "the products' parting", "ΔH_kJ_per_mol": 579, "log10_of_the_prefactor_of_exp(−ΔH/RT)_per_s": 18.2}}, "400 °C": {"log10_of_the_rate_per_s": {"ωB97M-V": -26.8, "PBE0-D3(BJ)": -24.5, "r²SCAN-D4": -24.4, "ωB97M(2)": -26.5, "CCSD(T)": -26.6}, "spread_across_methods_in_powers_of_ten": 2.4, "in_ωB97M-V": {"set_by": "the products' parting", "ΔH_kJ_per_mol": 579, "log10_of_the_prefactor_of_exp(−ΔH/RT)_per_s": 18.1}}}, "species": [{"species": "Si(OH)(OMe)3", "name": "hydroxytrimethoxysilane", "formula": "C3H10O4Si", "spin": "singlet", "starts_relaxed": {"by the learned potential": 32, "by DFT, until clearly higher": 2}, "in_PBE0-D3(BJ)": {"bonds_to_the_centre": [{"ligand": "OH", "count": 1, "distances_Å": {"Si–O": 1.632}, "bond_order": 0.78, "relaxed_force_constant_N_per_m": 491, "ligand's_intrinsic_charge_e": -0.46}, {"ligand": "OMe", "count": 3, "distances_Å": {"Si–O": 1.623}, "bond_order": 0.77, "relaxed_force_constant_N_per_m": 499, "ligand's_intrinsic_charge_e": -0.46}], "angles_degrees": {"O–Si–O": [107, 115]}, "centre's_charge_e": {"intrinsic": 1.83, "Bader": 3.27}, "dipole_moment_D": 0.33, "highest_filled_level_eV": -8.17, "orbital_gap_eV": 7.97, "zero_point_energy_kJ_per_mol": 376.7, "entropy_at_298_K_J_per_mol_K": 452, "strongest_harmonic_infrared_bands_[cm⁻¹,km/mol]": [[800, 160], [899, 223], [1152, 604], [1220, 322], [3030, 179]], "atoms_Å": "Si 0.000 0.000 0.000; O 1.229 -0.260 -1.042; H 1.077 -0.899 -1.736; C -0.904 2.434 -0.679; O -1.122 1.049 -0.523; H -0.558 2.886 0.254; H -1.849 2.895 -0.967; H -0.165 2.632 -1.461; C -1.950 -1.578 0.938; O -0.744 -1.428 0.221; H -2.234 -2.629 0.907; H -2.749 -0.980 0.493; H -1.830 -1.279 1.984; C 1.769 0.111 2.014; O 0.645 0.642 1.346; H 2.025 0.784 2.833; H 2.626 0.029 1.341; H 1.552 -0.877 2.429"}}, {"species": "Si(OMe)3", "name": "trimethoxosilicon", "formula": "C3H9O3Si", "spin": "doublet", "⟨S²⟩_in_ωB97M-V": 0.751, "starts_relaxed": {"by the learned potential": 32, "by DFT, until clearly higher": 2}, "in_PBE0-D3(BJ)": {"bonds_to_the_centre": [{"ligand": "OMe", "count": 3, "distances_Å": {"Si–O": 1.635}, "bond_order": 0.82, "relaxed_force_constant_N_per_m": 456, "ligand's_intrinsic_charge_e": -0.45}], "angles_degrees": {"O–Si–O": [108]}, "centre's_charge_e": {"intrinsic": 1.34, "Bader": 2.45}, "centre's_intrinsic_spin_population": 0.73, "dipole_moment_D": 0.55, "highest_filled_level_eV": -5.62, "orbital_gap_eV": 3.81, "zero_point_energy_kJ_per_mol": 335.6, "entropy_at_298_K_J_per_mol_K": 427, "strongest_harmonic_infrared_bands_[cm⁻¹,km/mol]": [[823, 181], [1141, 726], [1209, 246], [3029, 204], [3098, 80]], "atoms_Å": "Si 0.000 0.000 0.000; C 1.445 -1.307 1.879; O 1.193 -0.985 0.527; H 1.682 -0.411 2.458; H 2.299 -1.983 1.908; H 0.588 -1.808 2.337; C 0.248 -0.805 -2.572; O 0.193 0.224 -1.608; H 0.373 -0.341 -3.551; H 1.093 -1.473 -2.386; H -0.674 -1.394 -2.581; C -0.594 2.602 0.453; O 0.165 1.447 0.743; H -0.453 2.915 -0.584; H -1.661 2.433 0.629; H -0.255 3.400 1.113"}}, {"species": "OH", "name": "hydroxyl radical", "formula": "HO", "smiles": "[OH]", "spin": "doublet", "⟨S²⟩_in_ωB97M-V": 0.753}], "run_times": ["search over shapes, conformers and spins, with the learned potential OrbMol-v2, 3 runs (2 to 18 atoms): 14 to 43 s each on 4 vCPUs (AMD EPYC, Intel Xeon).", "PBE0-D3(BJ) relaxations and vibrations, in the DFT code, 2 runs (16 to 18 atoms): 52 to 60 s each on 8 vCPUs (AMD EPYC).", "single points in four functionals, with PBE0's charges and bond orders, in the DFT code, 2 runs (16 to 18 atoms): 38 to 54 s each on 8 vCPUs (AMD EPYC).", "PBE0-D3(BJ) relaxations and vibrations, in the DFT code (2 atoms): 5 s on 4 vCPUs (AMD EPYC).", "single points in four functionals, with PBE0's charges and bond orders, in the DFT code (2 atoms): 8 s on 4 vCPUs (AMD EPYC).", "CCSD(T) in a triple-zeta basis, and MP2 in a quadruple-zeta one, in the DFT code, 2 runs (16 to 18 atoms): 167 to 532 s each on 16 vCPUs (AMD EPYC).", "CCSD(T) in a triple-zeta basis, and MP2 in a quadruple-zeta one, in the DFT code (2 atoms): 3 s on 4 vCPUs (AMD EPYC).", "PBE0-D3(BJ) single points of the two unrelaxed fragments, in the DFT code (16 atoms): 8 s on 4 vCPUs (AMD EPYC)."]}